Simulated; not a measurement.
{"formula": "CrFe4Pd", "space_group": "F-43m", "property": "magnetic ground state among collinear orders", "method": {"name": "r²SCAN", "program": "dft", "known_error": "On metals of V to Ni other than oxides and halides in our tests, it told rightly whether a magnet has a net moment or is an antiferromagnet in 82 of 96, made strong magnets' net moments 14% too large on average, and gave moments to 13 of 22 that have no magnetic order. Its competing phases and elements may have used any of our builds. Put on one zero, their energies agreed within 0.13 meV per atom in nine of ten, but about one magnetic run in fifty ended in another state."}, "notes": ["The moments are spins alone, and a site's is that within a sphere whose radius is about 0.4 of its atom's shortest bond.", "Moments that are too large can reverse the polarisation's sign, as they do in iron.", "r²SCAN puts the magnetic metals Cr, Fe and Co too low in energy beside many of their compounds, so one that has been made can seem unstable, most of all where that element is among its competing phases.", "In our tests r²SCAN made most magnetic metals' net moments too large, a few by over half. A weak moment can be several times too large, and even a large one may not be real."], "caution": "Some of these results are doubtful; see the notes after them.", "structure": {"cell": {"a": 6.781}, "sites": [["Cr", "4a", 0, 0, 0], ["Fe", "16e", 0.6251, 0.6251, 0.6251], ["Pd", "4c", 0.25, 0.25, 0.25]], "relaxed_in": "r²SCAN", "starting_structure": "a calculated one from the Alexandria database"}, "values": {"magnetic_order": "ferrimagnetic", "kind_of_order_is_decided_in_this_method": true, "net_moment_μB_per_formula_unit": 7.29, "magnetisation_T": 1.09, "site_moments_μB": {"Cr": -3.49, "Fe": 2.75, "Pd": 0.29}, "spin_polarisation_at_fermi_level_percent": -54, "list_of_orders": [{"order": "the ground state's order (spins opposed in none of the Fe–Fe pairs at 2.40 Å, none at 2.43 Å and all of the Cr–Fe pairs at 2.84 Å)", "energy_meV_per_magnetic_atom": -235}, {"order": "parallel spins", "energy_meV_per_magnetic_atom": 0}, {"order": "spins opposed in none of the Fe–Fe pairs at 2.40 Å, 2/3 at 2.43 Å and half of the Cr–Fe pairs at 2.84 Å", "energy_meV_per_magnetic_atom": 1.6}]}, "ground_state": {"method": "r²SCAN", "program": "dft", "energy_above_hull_meV_per_atom": 87}, "notes_on_the_results": {"notes": ["By their coarse meshes of k-points, the list's energies can be several meV off.", "The polarisation is averaged over about 0.1 eV, and is negative since it favours the minority spin.", "Spins are parallel out to 2.40 Å, and opposed in all of the Cr–Fe pairs at 2.81 Å.", "This is the lowest state found from 11 collinear starts. The list's distances and energies, per Cr or Fe atom, are from rougher runs with fewer k-points, on the structure relaxed from parallel spins. With the two compared states relaxed and with the full k-points, this state lies 242 meV per Cr or Fe atom below parallel spins. The list leaves out further states, from +4.8 up."]}}